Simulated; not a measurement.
{"formula": "K4MgH6", "space_group": "P4/mnc", "property": "Bader charges", "method": {"name": "r²SCAN, with Bader's analysis of the density", "program": "our DFT code", "known_error": "In our tests on over 100 crystals, our DFT code's and VASP's mean charges of an element differed by 0.01 e in the median, and by about 0.3 e at most, in perchlorates, where our DFT code's match a calculation with all the electrons."}, "notes": ["A Bader charge is not an oxidation state: in a salt it's usually smaller, and in an alloy it also counts how the atoms share the space.", "Our own script averages the atoms' charges, and gives any maximum of the density on a bond between two like atoms of a non-metal or metalloid to those atoms.", "The remaining notes are on the crystal's structure and ground state.", "The gap in r²SCAN is typically 20 to 30% too narrow, by our tests."], "values": {"mean_charges_e": {"K": 0.8, "Mg": 1.64, "H": -0.8}, "mean_basin_volumes_Å3": {"K": 23.3, "Mg": 6.1, "H": 18.6}}, "structure": {"cell": {"a": 7.41, "c": 7.779}, "sites": [["K", "8g", 0.1721, 0.6721, 0.25], ["Mg", "2a", 0, 0, 0], ["H", "4e", 0, 0, 0.2491], ["H", "8h", 0.0843, 0.2697, 0]], "relaxed_in": "r²SCAN", "starting_structure": "a calculated one from the Alexandria database"}, "ground_state": {"method": "r²SCAN", "program": "our DFT code", "energy_above_hull_meV_per_atom": 58, "magnetic_order": "none"}, "run_times": {"this_property": ["Our DFT code, r²SCAN single point with Bader charges (22 atoms, 5×5×5 k-mesh): 26 s on 4 vCPUs (Intel Xeon)."]}}